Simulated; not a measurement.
{"formula": "Ti4Ru3Ga", "space_group": "P4/mmm", "property": "orbital make-up of the electronic states", "method": {"name": "r²SCAN, with Löwdin's projections of the states", "program": "our DFT code", "known_error": "In our tests on 61 crystals, our DFT code and VASP agreed within 0.05 eV on a centre and 1 point on a share nine times in ten, but another choice of orbitals often changes a share by 10 to 60% of itself, and typically moves a centre by 0.1 eV, or by 0.3 for an early metal's d and 0.7 for a metal's p."}, "notes": ["Our DFT code projects the states on free atoms' orbitals, made orthogonal by Löwdin's method, and our own script averages over energy, so counts and shares are approximate.", "A shell's centre is the mean energy of the middle 80% of its filled states, over all its element's atoms, and its marks are the means around their 10% and 90% points. Its count includes its share of the bonds, so a formally empty shell has one too.", "Energies are from the Fermi level, and states are counted down to −12 eV, or −17 for Ti 3d, Ga 4s and Ga 4p. A shell may have gaps between its marks, so its centre is a mean and needn't be a level. Weight in a distant band can pull a mark far out, and the centre too.", "Densities of states are of both spins, and are converged to about 5%, except beside narrow peaks and in dips. Those at the Fermi level are averaged over about 0.1 eV, so beside a steep edge they take in its tail.", "The rest of the states lies in shells that aren't named, such as most elements' outer s, or in no orbital, as between the atoms. Most metals' empty p shells aren't projected on, so their neighbours' counts and shares take in part of that weight."], "values": {"filled_shells": {"Ti 3d": {"electrons_per_atom": 2.8, "centre_eV": -2.74, "lower_mark_eV": -4.8, "upper_mark_eV": -0.7}, "Ru 4d": {"electrons_per_atom": 7.4, "centre_eV": -3.33, "lower_mark_eV": -4.8, "upper_mark_eV": -1.9}, "Ga 4s": {"electrons_per_atom": 1.2, "centre_eV": -7.57, "lower_mark_eV": -9.7, "upper_mark_eV": -3.9}, "Ga 4p": {"electrons_per_atom": 2.5, "centre_eV": -3.55, "lower_mark_eV": -7.1, "upper_mark_eV": -1.5}}, "states_at_the_fermi_level_per_eV_per_atom": 0.47, "mean_states_per_eV_per_atom_in_ranges_from_the_fermi_level": {"−1.5 to 0 eV": 0.36, "−0.3 to 0 eV": 0.37, "0 to 0.3 eV": 0.78, "0 to 1.5 eV": 1.53}, "shares_at_the_fermi_level_percent": {"Ti 3d": 78, "Ru 4d": 14, "Ga 4p": 1, "the rest": 6}, "states_at_the_fermi_level_per_eV_per_atom_of_its_element": {"Ti 3d": 0.73, "Ru 4d": 0.18, "Ga 4s": 0.01, "Ga 4p": 0.041}}, "structure": {"cell": {"a": 3.092, "c": 12.266}, "sites": [["Ti", "2g", 0, 0, 0.1229], ["Ti", "2g", 0, 0, 0.3681], ["Ru", "1c", 0.5, 0.5, 0], ["Ru", "2h", 0.5, 0.5, 0.2488], ["Ga", "1d", 0.5, 0.5, 0.5]], "relaxed_in": "r²SCAN", "starting_structure": "a calculated one from the Alexandria database"}, "ground_state": {"method": "r²SCAN", "program": "our DFT code", "energy_above_hull_meV_per_atom": 46, "magnetic_order": "none"}, "notes_on_the_results": {"notes": ["Within 1.5 eV of the Fermi level the density of states, per eV and atom and averaged over about 0.1 eV, is highest (2.24) at +0.90 eV. Within 1.5 eV of the Fermi level it is lowest (0.17) at −0.45 eV."]}, "run_times": {"this_property": ["Our DFT code, r²SCAN single point with density of states (8 atoms, 363 k-points, 2,646-point k-mesh for the density of states): 14 s on 16 vCPUs (AMD EPYC)."]}}